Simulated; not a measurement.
{"formula": "W", "space_group": "Pm-3n", "property": "dilute substitutional solute", "of": {"solute": "Ga"}, "method": {"name": "r²SCAN supercell, relaxed in a fixed cell and corrected for its strain", "program": "dft", "known_error": "In pure non-magnetic metals, plain r²SCAN missed 22 measured heats of solution by 0.13 eV on average and up to 0.5, 32 changes of volume by 0.6 Å³ and up to 3.8, with transition metals' the worst, and 18 bindings with a vacancy by 0.07 eV and up to 0.2, and all three heats at saturation were 0.3 to 0.7 eV too high."}, "notes": ["One atom of Ga took the place of one of W in a supercell of 64 atoms that repeats every 10.1 Å, and the atoms were relaxed in the fixed cell. Each of two unlike sites was calculated.", "No site between the atoms was calculated. Each relaxation kept its starting symmetry, so a lower form with less would have been missed. Zero-point motion and the entropy of vibrations are left out.", "An element's sites are numbered in the order in which the structure lists them.", "The values leave out spin–orbit coupling.", "The remaining notes are on the crystal's structure and ground state.", "A real form can lie above another if it is made at high pressure or temperature. DFT can also misrank two forms, as r²SCAN puts rutile above anatase, and hcp Co above bcc."], "values": {"replaces": "W", "site": ["W", "2a", 0, 0, 0], "heat_of_solution_from_its_element_eV": 0.51, "the_same_with_the_replaced_atom_put_in_its_reference_form_eV": 0.4, "heat_of_solution_at_saturation_eV": null, "change_of_volume_Å3_per_solute_atom": -2.8, "strongest_binding_with_a_neighbouring_vacancy_eV": 0.34}, "structure": {"cell": {"a": 5.054}, "sites": [["W", "2a", 0, 0, 0], ["W", "6c", 0.25, 0, 0.5]], "relaxed_in": "r²SCAN", "starting_structure": "a calculated one from the Open Quantum Materials Database"}, "ground_state": {"method": "r²SCAN", "program": "dft", "energy_above_hull_meV_per_atom": 111, "magnetic_order": "none"}, "notes_on_the_results": {"notes": ["Its heat of solution on W1 is 0.40 eV, counted from α-Ga (space group Cmce). It would be 0.86 eV on W2. At saturation the heat on W1 is 0.51 eV, with a chemical potential, counted from the element at 0 K, of −0.11 eV for Ga, in equilibrium with solid WGa₄ (structure by analogy). That heat depends on how stable solid WGa₄ really is, for which only a predicted structure was used. The higher that is, the less dissolves. The heats in these notes put the replaced atom in its element's reference form, which by this method lies 110 meV per atom below the host. That lowers them by as much, or by more where a compound sets one. The heat at saturation isn't settled for this form of the host, and is only for information.", "Relaxing moves the nearest atoms: 12 W by 0.01 Å inwards on average. By the cell's stress and the host's bulk modulus, each atom of Ga would shrink the crystal by 2.8 Å³, or 17% of a mean atom's volume. No moment was put on the solute.", "Its binding energy with a vacancy of W2 at 2.83 Å is 0.34 eV, so they attract. There the Ga, which is on W1, moves 0.06 Å towards the empty site. That is counted from the solute and the vacancy in cells of their own, with every cell corrected for its strain.", "The remaining notes are on the crystal's structure and ground state.", "The crystal lies 111 meV per atom above another structure of this formula, a measured one (COD 9006486) in space group Im-3m."]}, "run_times": {"this_property": ["Choice of a supercell: 2 s on 16 vCPUs (AMD EPYC).", "r²SCAN single point, 3 runs (8 atoms, 1,024 k-points): 7 to 11 s each on 4 vCPUs (AMD EPYC), summing to 27 s.", "r²SCAN single point, 8 runs: from 26 s (64 atoms, 3×3×3 k-mesh, spin-polarised) to 4.0 min (63 atoms, 128 k-points) on 16 vCPUs (AMD EPYC), summing to 15 min.", "r²SCAN relaxation in a fixed cell, 8 runs (3×3×3 k-mesh): from 15 s (64 atoms, 3 steps) to 1.8 min (63 atoms, 6 steps) on 16 vCPUs (AMD EPYC), summing to 7.8 min.", "Together these used 6.2 vCPU-hours.", "Its runs, timed or not, include those on the perfect crystal, but not any shared ones behind its elements' energies and its competing phases."]}}